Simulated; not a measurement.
{"formula": "RbNaHgCl4", "space_group": "P2_1/m", "property": "relaxed structure and formation energy", "method": {"name": "r²SCAN+rVV10", "program": "dft"}, "notes": ["A learned potential took the relaxation's first steps, and DFT finished it. No distortion of lower symmetry was looked for, except any that an order of spins or orbitals brings, so the crystal may be unstable against one.", "The values with spin–orbit coupling rest on a further run, with no atom moved. All the others leave it out.", "The hull is built from a list of measured and predicted phases of these elements, in the same method. Most of those were relaxed by a learned potential and then loosely by DFT, which in a few left the potential's cell as it was.", "A label such as Cl1 counts that element's sites, in the structure's order.", "The formation energy is relative to bcc Rb, bcc Na, solid Hg and Cl₂ molecules.", "Our list of phases has no other structure of this formula, so none was compared.", "The gap of a halide in r²SCAN+rVV10 is typically 25 to 35% too narrow, by our tests."], "structure": {"cell": {"a": 6.469, "b": 7.193, "c": 8.849, "beta": 102.89}, "sites": [["Rb", "2e", 0.2053, 0.25, 0.044], ["Na", "2e", 0.1278, 0.25, 0.505], ["Hg", "2e", 0.7036, 0.25, 0.6778], ["Cl", "2e", 0.509, 0.25, 0.4128], ["Cl", "2e", 0.659, 0.25, 0.9418], ["Cl", "4f", -0.0196, 0.506, 0.2837]], "relaxed_in": "r²SCAN+rVV10", "before_relaxation": {"source": "a calculated one from the Alexandria database", "space_group": "P2_1/m", "cell": {"a": 6.845, "b": 7.532, "c": 8.994, "beta": 100.51}, "sites": [["Rb", "2e", 0.198, 0.25, 0.0335], ["Na", "2e", 0.1171, 0.25, 0.5014], ["Hg", "2e", 0.6964, 0.25, 0.6867], ["Cl", "2e", 0.4993, 0.25, 0.4341], ["Cl", "2e", 0.6561, 0.25, 0.9521], ["Cl", "4f", 0.0039, 0.5117, 0.2864]]}}, "values": {"formation_energy_eV_per_atom": -1.597, "energy_above_hull_meV_per_atom": 69, "cohesive_energy_eV_per_atom": 2.73, "band_gap_eV": 3.18, "gap_is_direct": false, "least_direct_gap_eV": 3.21, "density_g_per_cm3": 3.73, "volume_Å3_per_atom": 28.67, "magnetic_order": "none", "formation_energy_with_spin_orbit_eV_per_atom": -1.596, "band_gap_with_spin_orbit_eV": 3.17, "least_direct_gap_with_spin_orbit_eV": 3.2, "dimensions_of_bonding": 3, "is_polar": false, "nearest_neighbours_Å": {"Hg–Cl": 2.4, "Na–Cl": 2.7, "Rb–Cl": 3.26}, "neighbours": {"Rb": "9 Cl at 3.26 to 3.70 Å", "Na": "5 Cl (2 at 2.70, 1 at 2.76 and 2 at 2.77 Å) [distorted NaCl₅ square pyramid]", "Hg": "4 Cl (1 at 2.40, 1 at 2.42 and 2 at 2.66 Å) [HgCl₄, with angles of 83, 97, 110 and 143°]", "Cl1": "1 Hg at 2.40 Å, 1 Na at 2.76 Å and 1 Rb at 3.41 Å", "Cl2": "1 Hg at 2.42 Å and 4 Rb (1 at 3.26, 1 at 3.45 and 2 at 3.70 Å)", "Cl3": "1 Hg at 2.66 Å, 2 Na at 2.70 and 2.77 Å and 2 Rb at 3.37 Å"}, "shortest_distances_of_other_pairs_Å": {"Na–Hg": 3.43, "Na–Na": 3.95}, "lowest_mixture_of_other_formulas": [{"formula": "RbHgCl3", "space_group": "Pnma", "share_of_atoms": 0.714, "formation_energy_eV_per_atom": -1.474, "structure_is_by_analogy": true}, {"formula": "NaCl", "space_group": "Fm-3m", "share_of_atoms": 0.286, "formation_energy_eV_per_atom": -2.147, "structure_is_from": "the Materials Project"}], "energy_above_that_mixture_meV_per_atom": 69}, "notes_on_the_results": {"notes": ["Through its 5 Cl, Na shares edges with 2 Na and 1 Hg, and corners with 3 Hg. Through its 4 Cl, Hg shares an edge with 1 Na, and corners with 3 Na. That count leaves out Rb.", "No moments survive from a start with parallel spins.", "The band gap is indirect, from the zone-boundary point k = (0, 0, 0.5) to Γ. The least direct gap lies at Γ. Here k is in the reciprocal axes of the conventional cell."], "on_the_method": {"known_error": "On compounds with a large volume per atom in our tests, it missed measured formation enthalpies by 0.06 eV per atom and volumes by 1.7% on average. Its competing phases and elements may have used any of our builds. Put on one zero, their energies agreed within 0.13 meV per atom in nine of ten, but about one magnetic run in fifty ended in another state."}}, "run_times": {"relaxation_and_ground_state": ["The learned potential PET-MAD, first guess at the structure, which DFT may not use (14 atoms): 15 s on 4 vCPUs (AMD EPYC).", "r²SCAN+rVV10 single point, 2 runs (14 atoms): 10 s (18 k-points) and 20 s (24 k-points, spin-polarised) on 4 vCPUs (Intel Xeon).", "r²SCAN+rVV10 single point (14 atoms, 90 k-points): 12 s on 16 vCPUs (Intel Xeon).", "r²SCAN+rVV10 relaxation (14 atoms, 24 k-points, 8 steps): 15 s on 16 vCPUs (Intel Xeon).", "r²SCAN+rVV10 single point with band energies, 2 runs (14 atoms, 24 k-points): 7 s (bands at 37 k-points) and 22 s (bands at 85 k-points) on 16 vCPUs (Intel Xeon).", "r²SCAN+rVV10+SOC single point with band energies (14 atoms, 18 k-points, bands at 14 k-points): 18 s on 16 vCPUs (Intel Xeon).", "Together these used 23 vCPU-minutes."]}}